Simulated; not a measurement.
{"formula": "AgCu2PS4", "space_group": "I-42m", "property": "relaxed structure and formation energy", "method": {"name": "r²SCAN", "program": "dft", "known_error": "On compounds other than oxides and halides in our tests, it missed measured formation enthalpies by 0.06 eV per atom and volumes by 1.6% on average. Its competing phases and elements may have used one too. Put on one zero, their energies agreed within 0.13 meV per atom in nine of ten, but about one magnetic run in fifty ended in another state."}, "notes": ["A learned potential took the relaxation's first steps, and DFT finished it. No distortion of lower symmetry was looked for, except any that an order of spins or orbitals brings, so the crystal may be unstable against one.", "The hull is built from a list of measured and predicted phases of these elements, in the same method. Most of those were relaxed by a learned potential and then loosely by DFT, which in a few left the potential's cell as it was.", "In our tests the cohesive energies of 22 transition metals missed by 0.4 eV per atom on average, and a compound carries its elements' errors in proportion.", "The formation energy is relative to fcc Ag, fcc Cu, black P (measured enthalpies usually start from red P or else from white P, which lies higher) and orthorhombic S₈.", "r²SCAN puts Cu's and Ag's filled d levels too high, so such a compound's gap is typically 0.6 to 1.1 eV too narrow, and can close."], "structure": {"cell": {"a": 5.503, "c": 9.73}, "sites": [["Ag", "2a", 0, 0, 0], ["Cu", "4d", 0, 0.5, 0.25], ["P", "2b", 0, 0, 0.5], ["S", "8i", 0.2139, 0.2139, 0.3722]], "relaxed_in": "r²SCAN", "before_relaxation": {"source": "a calculated one from the Alexandria database", "space_group": "I-42m", "cell": {"a": 5.53, "c": 9.878}, "sites": [["Ag", "2a", 0, 0, 0], ["Cu", "4d", 0, 0.5, 0.25], ["P", "2b", 0, 0, 0.5], ["S", "8i", 0.2142, 0.2142, 0.3725]]}}, "values": {"formation_energy_eV_per_atom": -0.336, "energy_above_hull_meV_per_atom": 0, "cohesive_energy_eV_per_atom": 3.57, "band_gap_eV": 1.63, "gap_is_direct": false, "least_direct_gap_eV": 1.69, "density_g_per_cm3": 4.44, "volume_Å3_per_atom": 18.42, "magnetic_order": "none", "dimensions_of_bonding": 3, "is_polar": false, "nearest_neighbours_Å": {"P–S": 2.08, "Cu–S": 2.3, "Ag–S": 2.55}, "neighbours": {"Ag": "4 S at 2.55 Å [AgS₄ tetrahedron, angles 104 to 122°]", "Cu": "4 S at 2.30 Å [CuS₄ tetrahedron, angles 106 to 118°]", "P": "4 S at 2.08 Å", "S": "1 P at 2.08 Å, 2 Cu at 2.30 Å and 1 Ag at 2.55 Å"}, "shortest_distances_of_other_pairs_Å": {"Ag–Cu": 3.67, "Cu–Cu": 3.89}, "lowest_mixture_of_other_formulas": [{"formula": "Cu3PS4", "space_group": "Pmn2_1", "share_of_atoms": 0.667, "formation_energy_eV_per_atom": -0.372, "structure_is_from": "the Materials Project"}, {"formula": "Ag3PS4", "space_group": "Pmn2_1", "share_of_atoms": 0.333, "formation_energy_eV_per_atom": -0.266, "structure_is_from": "the Materials Project"}], "energy_above_that_mixture_meV_per_atom": 0}, "notes_on_the_results": {"notes": ["Through its 4 S, Ag shares corners with 8 Cu and 4 P. Through its 4 S, Cu shares corners with 4 Ag, 4 Cu (Cu–S–Cu 116°) and 4 P. Through its 4 S, P shares corners with 4 Ag and 8 Cu.", "Another structure of this formula, one from the Materials Project in space group Pmn2_1, lies 2 meV per atom below the crystal, which counts as a tie, and has nearly the same volume.", "No moments survive from a start with parallel spins.", "The band gap is indirect, from the zone-boundary point k = (0.5, 0.5, 0) to Γ. The least direct gap lies at Γ. Here k is in the reciprocal axes of the conventional cell."]}, "run_times": {"relaxation_and_ground_state": ["The learned potential PET-MAD, first guess at the structure, which DFT may not use (8 atoms): 10 s on 4 vCPUs (AMD EPYC).", "r²SCAN single point, 2 runs (8 atoms): 9 s (75 k-points, spin-polarised) and 9 s (245 k-points) on 4 vCPUs (AMD EPYC).", "r²SCAN relaxation (8 atoms, 75 k-points, 5 steps): 11 s on 4 vCPUs (AMD EPYC).", "r²SCAN single point with band energies, 2 runs (8 atoms, 75 k-points): 6 s (bands at 17 k-points) and 12 s (bands at 61 k-points) on 4 vCPUs (AMD EPYC).", "Together these used 3.8 vCPU-minutes."]}}